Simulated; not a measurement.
{"formula": "Ba2CrH6", "space_group": "Fm-3m", "property": "magnetic ground state among collinear orders", "method": {"name": "r²SCAN", "program": "dft", "known_error": "On metals of V to Ni other than oxides and halides in our tests, it told rightly whether a magnet has a net moment or is an antiferromagnet in 82 of 96, made strong magnets' net moments 14% too large on average, and gave moments to 13 of 22 that have no magnetic order. Its competing phases and elements may have used any of our builds. Put on one zero, their energies agreed within 0.13 meV per atom in nine of ten, but about one magnetic run in fifty ended in another state."}, "notes": ["The moments are spins alone, and a site's is that within a sphere whose radius is about 0.4 of its atom's shortest bond.", "Moments that are too large can reverse the polarisation's sign, as they do in iron.", "In our tests r²SCAN made most magnetic metals' net moments too large, a few by over half. A weak moment can be several times too large, and even a large one may not be real.", "r²SCAN puts the magnetic metals Cr, Fe and Co too low in energy beside many of their compounds, so this crystal's energy above the hull may be too high."], "caution": "Some of these results are doubtful; see the notes after them.", "values": {"magnetic_order": "ferromagnetic", "kind_of_order_is_decided_in_this_method": true, "net_moment_μB_per_formula_unit": 3.13, "magnetisation_T": 0.28, "site_moments_μB": {"Cr": 2.2}, "spin_polarisation_at_fermi_level_percent": -36, "list_of_orders": [{"order": "parallel spins", "energy_meV_per_magnetic_atom": 0}, {"order": "spins opposed in 1/4 of the Cr–Cr pairs at 5.70 Å", "energy_meV_per_magnetic_atom": 51}, {"order": "spins opposed in 2/3 of the Cr–Cr pairs at 5.70 Å (1.6 μB on Cr)", "energy_meV_per_magnetic_atom": 111}, {"order": "spins opposed in half of the Cr–Cr pairs at 5.70 Å", "energy_meV_per_magnetic_atom": 118}]}, "structure": {"cell": {"a": 8.064}, "sites": [["Ba", "8c", 0.25, 0.25, 0.25], ["Cr", "4a", 0, 0, 0], ["H", "24e", 0.2199, 0, 0]], "relaxed_in": "r²SCAN", "starting_structure": "a calculated one, made by putting other elements into a structure from the Materials Project or the Crystallography Open Database and relaxing it with the learned potential PET-OMat"}, "ground_state": {"method": "r²SCAN", "program": "dft", "energy_above_hull_meV_per_atom": 23}, "notes_on_the_results": {"notes": ["By their coarse meshes of k-points, the list's energies can be several meV off.", "The polarisation is averaged over about 0.1 eV, and is negative since it favours the minority spin.", "This is the lowest state found from five collinear starts. The list's distances and energies, per Cr, are from rougher runs with fewer k-points, on the structure relaxed from parallel spins. With the two compared states relaxed and with the full k-points, the best other state of short period (spins opposed in 2/3 of the pairs at 5.70 Å) lies 101 meV per Cr higher. An order that turns over less often, as with two layers up and two down, or unevenly, as with one spin in four, lies closer to parallel spins, at +45 meV per Cr with the full k-points, but isn't counted as the best other state. The list leaves out the state without moments, which lies at +1415."]}}